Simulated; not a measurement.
{"formula": "BiSbOS2", "space_group": "P4/nmm", "property": "refractive index and optical absorption", "method": {"name": "r²SCAN with spin–orbit coupling, by independent particles, with the shift that would give HSE06's gap without the coupling, and without excitons, local fields or phonons", "program": "dft", "known_error": "In our tests it missed 15 measured gaps of compounds of Tl, Pb or Bi by 0.4 eV on average, mostly too low, and eight refractive indices were 4% too high."}, "notes": ["Each transition is smeared by 0.1 eV, which limits how well an onset is placed.", "Local fields would lower the index and the absorption most for light polarised perpendicular to its layers. In our tests on four layered semiconductors, that index less the one within the layers was 0.2 to 0.6 too high, so a large birefringence may be half the real one, and a small one many times too small or of the wrong sign.", "The remaining notes are on the crystal's structure and ground state.", "The ground state's two gaps alone don't show whether spin–orbit coupling has inverted the bands.", "Without spin–orbit coupling, the gap in r²SCAN+rVV10 of a compound of Pb, Bi or Po can be far wider than the real one, as it is in PbTe and Bi₂Te₃.", "With spin–orbit coupling a gap in r²SCAN+rVV10 is usually too narrow, unless the bands are inverted, so it needn't be nearer the real one than the gap without."], "values": {"refractive_index_at_long_wavelengths": 5.14, "electronic_permittivity": 28.6, "refractive_index_at_589_nm": 3.06, "refractive_index_at_589_nm_by_polarisation": {"across c": 2.81, "along c": 3.56}, "birefringence_at_long_wavelengths": 3.139, "birefringence_at_589_nm": 0.75, "abbe_number": null, "onset_of_direct_absorption_at_1_per_μm_eV": 0.35, "onset_above_band_gap_eV": 0.0, "onset_of_direct_absorption_at_10_per_μm_eV": 0.77, "direct_absorption_at_589_nm_per_μm": 57, "efficiency_of_an_ideal_solar_cell_0.5_μm_thick_by_direct_absorption_percent": 7.3}, "structure": {"origin_choice": 2, "cell": {"a": 3.894, "c": 13.697}, "sites": [["Bi", "2c", 0.25, 0.25, 0.0927], ["Sb", "2c", 0.25, 0.25, 0.6332], ["O", "2a", 0.75, 0.25, 0], ["S", "2c", 0.25, 0.25, 0.3842], ["S", "2c", 0.25, 0.25, 0.8083]], "relaxed_in": "r²SCAN+rVV10", "starting_structure": "a calculated one from the Alexandria database"}, "ground_state": {"method": "r²SCAN+rVV10", "program": "dft", "energy_above_hull_meV_per_atom": 29, "magnetic_order": "none"}, "notes_on_the_results": {"notes": ["Every transition is moved up by 0.16 eV, which without the coupling would make the least direct gap 0.49 eV, as in HSE06. The coupling narrows r²SCAN's least direct gap by 0.13 eV, to 0.19 eV, which the shift makes 0.35 eV. It narrows r²SCAN's band gap by 0.13 eV, and the same change turns the 0.48 eV in HSE06 into 0.35 eV.", "Some polarisation reaches 1 per μm at 0.35 eV, and at 1.59 eV all of them do, a spread of 1.23 eV. By axis, it is first reached at 0.35 eV across c and 1.59 eV along c.", "Up to 7 eV, the mean ε₂, smoothed, has peaks of 17 at 0.9 eV, 26 at 1.8 eV and 12 at 3.3 eV.", "Light of 589 nm lies above the direct gap, so the index there is the real part of a complex one, which we haven't tested and which can change fast with the wavelength. The mean index doesn't rise from 656 nm to 486, where it is 3.83 and 2.89, so it has no Abbe number.", "The mean indices, the absorption, its onsets and the efficiency are from n and k averaged over the three principal polarisations, whose permittivities are the eigenvalues of the complex tensor. The electronic permittivity is the mean of those eigenvalues in the static limit, and so needn't be the mean index squared. At 589 nm the three polarisations have indices of 2.81, 2.81 and 3.56, and coefficients 4πk/λ of 81, 81 and 9.8 per μm. Where the polarisations differ much, a real film or powder can be far from their mean, depending on its grains' size and orientation. Strong transitions at lower photon energies push at least one polarisation's ε₁ near or below zero there. Local fields and those transitions' lifetimes would move and weaken that resonance, so the values at this wavelength are only rough.", "Sunlight (AM1.5G) offers 67.7 mA/cm² above the band gap of 0.35 eV, of which a film 500 nm thick on a mirror, with no reflection at its front, absorbs 67.6. With only the radiative loss of a perfect absorber with that gap, a film's efficiency would be 7.3%.", "Without the coupling, by the same functional and shift, absorption would reach 1 per μm at 0.49 eV, which is 0.01 eV above its band gap of 0.48 eV; the spread between polarisations would be 1.26 eV; at 589 nm the absorption would be 59 per μm and the index 3.02; a film's efficiency would be 13.9%.", "The onsets share the error of HSE06's gap. In our tests on 27 semiconductors to which it gave under 1 eV, HSE06 missed the measured gap by 0.2 eV on average."]}, "run_times": {"this_property": ["r²SCAN single point, 2 runs (10 atoms): 7 s (50 k-points) and 8 s (196 k-points) on 4 vCPUs (AMD EPYC).", "r²SCAN single point with band energies, 5 runs (10 atoms, 128 k-points): from 8 s (bands at 4 k-points) to 16 s (bands at 87 k-points) on 4 vCPUs (AMD EPYC), summing to 60 s.", "HSE06 single point with band energies (10 atoms, 98 k-points, bands at 4 k-points): 26 s on 16 vCPUs (AMD EPYC).", "r²SCAN+SOC single point with band energies (10 atoms, 72 k-points, with a search for the band edges over many further k-points): 10 s on 16 vCPUs (AMD EPYC).", "r²SCAN+SOC ground state and band symmetries (10 atoms, 128 k-points): 40 s on 16 vCPUs (AMD EPYC).", "r²SCAN+SOC single point with independent-particle optics (10 atoms, 128 k-points, 8,192-point k-mesh for the optics, 82 empty bands): 15 min on 32 vCPUs (AMD EPYC).", "r²SCAN single point with independent-particle optics (10 atoms, 128 k-points, 8,192-point k-mesh for the optics, 41 empty bands): 2.1 min on 16 vCPUs (AMD EPYC).", "r²SCAN single point with independent-particle optics (10 atoms, 243 k-points, 41 empty bands): 6.1 min on 4 vCPUs (AMD EPYC).", "Together these used 9.6 vCPU-hours."]}}